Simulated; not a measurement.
{"formula": "Zn2GeSiAs4", "space_group": "I-4", "property": "Seebeck coefficient against doping and temperature", "of": {"carriers": "holes"}, "method": {"name": "Boltzmann equation at a constant relaxation time, on r²SCAN's bands with spin–orbit coupling", "program": "The DFT code and BoltzTraP2 26.3.1", "known_error": "In our tests on 18 doped crystals with gaps under 1 eV in r²SCAN, it missed 76 measured coefficients by 24 μV/K in the median, and nine in ten by under 100."}, "notes": ["BoltzTraP2 interpolated the bands from 399 k-points that symmetry leaves distinct, and misses further points near the edges by about 1 meV.", "Each mass is that of one parabolic band with as many holes and the same conductivity or Seebeck coefficient. Those are of the holes alone, and count the undoped crystal's own among them.", "The values without an axis are for grains of all orientations side by side.", "While one sign of carrier conducts, the coefficient depends on how the relaxation time changes with energy, and not on its length. The second set of values has scattering in proportion to the density of states, which in doped crystals missed measurements by more, nearly always falling short, and sometimes had the wrong sign.", "Doping only moves the Fermi level in the static crystal's bands, which is crude at 10²¹ per cm³. Phonon drag and polarons are left out, and whether the crystal can be so doped or so heated isn't calculated."], "caution": "Some of these results are doubtful; see the notes after them.", "structure": {"cell": {"a": 5.64, "c": 11.061}, "sites": [["Zn", "2a", 0, 0, 0], ["Zn", "2c", 0, 0.5, 0.25], ["Ge", "2b", 0, 0, 0.5], ["Si", "2d", 0, 0.5, 0.75], ["As", "8g", 0.243, 0.2559, 0.6276]], "relaxed_in": "r²SCAN", "starting_structure": "a calculated one from the Open Quantum Materials Database"}, "values": {"net_doping_per_cm3": [1e+18, 1e+19, 1e+20, 1e+21], "seebeck_coefficient_microvolt_per_K": {"300 K": [420, 242, 109, 41], "600 K": [560, 365, 193, 79], "900 K": [588, 441, 255, 113]}, "seebeck_coefficient_with_scattering_by_density_of_states_microvolt_per_K": {"300 K": [291, 131, 50, 16], "600 K": [438, 249, 105, 32], "900 K": [418, 326, 156, 48]}, "seebeck_coefficient_by_axis_microvolt_per_K": {"a": {"300 K": [433, 249, 107, 42], "600 K": [561, 366, 192, 80], "900 K": [587, 441, 255, 113]}, "c": {"300 K": [399, 229, 112, 41], "600 K": [556, 363, 195, 78], "900 K": [590, 440, 256, 112]}}, "conductivity_over_relaxation_time_1e18_per_ohm_m_s": {"300 K": [0.073, 0.7, 6.3, 53], "600 K": [0.064, 0.63, 6.0, 52], "900 K": [0.062, 0.59, 5.7, 51]}, "conductivity_over_relaxation_time_by_axis_1e18_per_ohm_m_s": {"a": {"300 K": [0.067, 0.66, 6.2, 51], "600 K": [0.062, 0.61, 5.9, 51], "900 K": [0.06, 0.57, 5.6, 49]}, "c": {"300 K": [0.085, 0.76, 6.6, 57], "600 K": [0.068, 0.67, 6.4, 56], "900 K": [0.066, 0.63, 6.1, 54]}}, "undoped_seebeck_coefficient_microvolt_per_K": {"600 K": -284, "900 K": -170}, "undoped_seebeck_coefficient_with_scattering_by_density_of_states_microvolt_per_K": {"600 K": -557, "900 K": -381}, "undoped_seebeck_coefficient_by_axis_microvolt_per_K": {"a": {"600 K": -294, "900 K": -183}, "c": {"600 K": -267, "900 K": -146}}, "undoped_conductivity_over_relaxation_time_1e18_per_ohm_m_s": {"600 K": 0.00054, "900 K": 0.023}, "undoped_conductivity_over_relaxation_time_by_axis_1e18_per_ohm_m_s": {"a": {"600 K": 0.00053, "900 K": 0.022}, "c": {"600 K": 0.00056, "900 K": 0.023}}, "undoped_carriers_of_each_sign_per_cm3": {"600 K": 2800000000000000.0, "900 K": 1.4e+17}, "fermi_level_below_the_valence_band_top_eV": {"300 K": [-0.05, 0.02, 0.12, 0.36], "600 K": [-0.18, -0.05, 0.09, 0.35], "900 K": [-0.33, -0.16, 0.04, 0.33]}, "conductivity_mass_in_electron_masses": {"300 K": [0.39, 0.41, 0.44, 0.53], "600 K": [0.44, 0.45, 0.47, 0.54], "900 K": [0.48, 0.48, 0.49, 0.56]}, "seebeck_mass_in_electron_masses": {"300 K": [0.56, 0.63, 0.86, 1.4], "600 K": [0.84, 0.85, 0.97, 1.4], "900 K": [1.0, 1.0, 1.1, 1.4]}, "highest_power_factor_over_relaxation_time_1e10_W_per_m_K2_s": {"300 K": 9.1, "600 K": 33, "900 K": 64}, "doping_at_that_power_factor_per_cm3": {"300 K": 9e+20, "600 K": 1e+21, "900 K": 1e+21}, "seebeck_coefficient_at_that_power_factor_microvolt_per_K": {"300 K": 43, "600 K": 81, "900 K": 113}, "with_a_coefficient_of_at_least_100_microvolt_per_K": {"highest_power_factor_over_relaxation_time_1e10_W_per_m_K2_s": {"300 K": 7.7, "600 K": 32}, "doping_at_that_power_factor_per_cm3": {"300 K": 1e+20, "600 K": 6e+20}, "seebeck_coefficient_at_that_power_factor_microvolt_per_K": {"300 K": 100, "600 K": 100}}, "gap_of_these_bands_eV": 0.92}, "ground_state": {"method": "r²SCAN", "program": "dft", "energy_above_hull_meV_per_atom": 0, "magnetic_order": "none"}, "notes_on_the_results": {"notes": ["The undoped crystal's own electrons and holes change the coefficient by 10 μV/K or more up to 10¹⁸ per cm³ at 900 K, and the second set's often at heavier doping and lower temperature too. Those values hang on the gap, and on giving electrons and holes the same relaxation time. r²SCAN usually makes a gap too narrow. HSE06 gives these bands a gap of 1.34 eV.", "The bands have a gap of 0.92 eV, against a gap of 0.99 eV without spin–orbit coupling.", "Within 0.3 eV of their top, the valence bands have maxima at Γ (one valley) and at Γ (one valley, 0.06 eV lower).", "The undoped values hang on the gap, and the coefficient above all on the assumption that electrons and holes have the same relaxation time. At 600 K they hold only for a perfect crystal, since a real one's defects can outnumber so few carriers. At 300 K the gap is too wide for the sums to give them.", "The highest power factor is sought among the dopings of 10¹⁷ to 10²¹ per cm³ that give the coefficient the carriers' own sign, and leave the Fermi level within 0.5 eV of the gap. At 900 K it is still rising at one of those limits. At 300 and 600 K its coefficient is under 100 μV/K in size, so the carriers' own conduction of heat would leave a poor thermoelectric.", "The remaining notes are on the crystal's structure and ground state.", "At its size, the gap in r²SCAN is typically 20 to 40% too narrow, by our tests, and can be under half the real one."]}, "run_times": {"this_property": ["r²SCAN+SOC single point with band energies, 4 runs (8 atoms, 4×4×4 k-mesh): from 16 s (bands at 39 k-points) to 46 s (bands at 180 k-points) on 16 vCPUs (AMD EPYC), summing to 2.1 min.", "BoltzTraP2, band interpolation and Boltzmann transport (8 atoms, 14 bands, 399 irreducible k-points): 21 s on 4 vCPUs (AMD EPYC).", "BoltzTraP2, band interpolation and search for valleys (8 atoms, 14 bands, 399 irreducible k-points): 19 s on 4 vCPUs (AMD EPYC).", "Together these used 37 vCPU-minutes."]}}